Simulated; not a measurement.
{"formula": "La6NTe5", "space_group": "C2/m", "property": "electric field gradients and quadrupole couplings", "method": {"name": "r²SCAN+rVV10", "program": "dft", "known_error": "In our tests on 74 crystals, 83 quadrupole couplings of various elements lay typically 10% from the measured ones, and within 25% four times in five, though small ones can be far off."}, "notes": ["The gradients are for atoms at rest. Vzz is the tensor's principal value of largest size. A coupling is the size of eQVzz/h, for the isotope's tabulated quadrupole moment Q (Stone, IAEA, INDC(NDS)-0833, 2021). A site's number counts its element's sites in the structure's order.", "Spin–orbit coupling is left out, which can move the gradients at and beside Te. In our tests it moved some heavy elements' by next to nothing, and Bi's in Bi₂Se₃ by over half."], "caution": "Some of these results are doubtful; see the notes after them.", "structure": {"cell": {"a": 7.746, "b": 13.311, "c": 7.629, "beta": 109.39}, "sites": [["La", "4i", 0.2123, 0, 0.7647], ["La", "8j", 0.2113, 0.1426, 0.2128], ["N", "2a", 0, 0, 0], ["Te", "2d", 0, 0.5, 0.5], ["Te", "4g", 0, 0.3366, 0], ["Te", "4h", 0, 0.1833, 0.5]], "relaxed_in": "r²SCAN+rVV10", "starting_structure": "a calculated one from the Alexandria database"}, "values": {"sites": {"La1": {"Vzz_1e21_V_per_m2": 1.74, "asymmetry": 0.57, "isotope": "139La", "quadrupole_coupling_size_MHz": 8.65, "highest_NQR_line_MHz": 1.79}, "La2": {"Vzz_1e21_V_per_m2": 1.46, "asymmetry": 0.39, "isotope": "139La", "quadrupole_coupling_size_MHz": 7.26, "highest_NQR_line_MHz": 1.53}, "N": {"Vzz_1e21_V_per_m2": 1.31, "asymmetry": 0.06, "Vzz_axis": "towards a neighbouring La", "isotope": "14N", "quadrupole_coupling_size_MHz": 0.648, "highest_NQR_line_MHz": 0.496}, "Te1": {"Vzz_1e21_V_per_m2": 8.34, "asymmetry": 0.94}, "Te2": {"Vzz_1e21_V_per_m2": -3.34, "asymmetry": 0.09}, "Te3": {"Vzz_1e21_V_per_m2": -4.82, "asymmetry": 0.24}}}, "ground_state": {"method": "r²SCAN+rVV10", "program": "dft", "energy_above_hull_meV_per_atom": 93, "magnetic_order": "none"}, "notes_on_the_results": {"notes": ["By Löwdin's projections, N's p orbital along the axis of Vzz holds 1.34 electrons, and the two across it 1.38 each on average. These counts move charge from anions to cations, so they compare only between sites with like neighbours, and to about 0.03 electron. In our tests an imbalance of under 0.2 electron followed the gradient poorly.", "At La1, La2, Te1, Te2 and Te3, a coarser mesh of k-points may change the gradient by up to a quarter, or by 0.04 × 10²¹ V/m² where it is small.", "Where the asymmetry is near 1, Vzz's sign and axis say little."]}, "run_times": {"this_property": ["r²SCAN+rVV10 single point with electric field gradients, 2 runs (12 atoms): 22 s (294 k-points) and 32 s (525 k-points) on 16 vCPUs (AMD EPYC).", "r²SCAN+rVV10 single point (12 atoms, 294 k-points): 33 s on 16 vCPUs (AMD EPYC).", "Together these used 23 vCPU-minutes."]}}